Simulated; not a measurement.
{"formula": "SrYCuSi3", "space_group": "Fmmm", "property": "orbital make-up of the electronic states", "method": {"name": "r²SCAN, with Löwdin's projections of the states", "program": "our DFT code", "known_error": "In our tests on 61 crystals, our DFT code and VASP agreed within 0.05 eV on a centre and 1 point on a share nine times in ten, but another choice of orbitals often changes a share by 10 to 60% of itself, and typically moves a centre by 0.1 eV, or by 0.3 for an early metal's d and 0.7 for a metal's p."}, "notes": ["Our DFT code projects the states on free atoms' orbitals, made orthogonal by Löwdin's method, and our own script averages over energy, so counts and shares are approximate.", "A shell's centre is the mean energy of the middle 80% of its filled states, over all its element's atoms, and its marks are the means around their 10% and 90% points. Its count includes its share of the bonds, so a formally empty shell has one too.", "Energies are from the Fermi level, and states are counted down to −12 eV, or −17 for Y 4d and Si 3p. A shell may have gaps between its marks, so its centre is a mean and needn't be a level. Weight in a distant band can pull a mark far out, and the centre too.", "Densities of states are of both spins, and are converged to about 5%, except beside narrow peaks and in dips. Those at the Fermi level are averaged over about 0.1 eV, so beside a steep edge they take in its tail.", "The rest of the states lies in shells that aren't named, such as most elements' outer s, or in no orbital, as between the atoms. Most metals' empty p shells aren't projected on, so their neighbours' counts and shares take in part of that weight.", "The empty d shell of Sr is projected on for the shares, and not for the counts.", "The d shells of Sr and Y are wide enough to take in part of the neighbours' states, so their weight in the filled states and at the Fermi level can be too high."], "values": {"filled_shells": {"Y 4d": {"electrons_per_atom": 2.1, "centre_eV": -2.43, "lower_mark_eV": -7.9, "upper_mark_eV": -0.3}, "Cu 3d": {"electrons_per_atom": 9.7, "centre_eV": -3.72, "lower_mark_eV": -4.5, "upper_mark_eV": -2.7}, "Si 3p": {"electrons_per_atom": 3.3, "centre_eV": -3.34, "lower_mark_eV": -7.1, "upper_mark_eV": -1.1}}, "states_at_the_fermi_level_per_eV_per_atom": 0.39, "mean_states_per_eV_per_atom_in_ranges_from_the_fermi_level": {"−1.5 to 0 eV": 0.37, "−0.3 to 0 eV": 0.36, "0 to 0.3 eV": 0.37, "0 to 1.5 eV": 0.32}, "shares_at_the_fermi_level_percent": {"Y 4d": 38, "Sr 4d": 25, "Si 3p": 20, "Cu 3d": 3, "the rest": 13}, "states_at_the_fermi_level_per_eV_per_atom_of_its_element": {"Sr 4d": 0.59, "Y 4d": 0.9, "Cu 3d": 0.073, "Si 3p": 0.16}}, "structure": {"cell": {"a": 8.047, "b": 8.622, "c": 14.138}, "sites": [["Sr", "8f", 0.25, 0.25, 0.25], ["Y", "8h", 0, 0.2406, 0], ["Cu", "8i", 0, 0, 0.334], ["Si", "8i", 0, 0, 0.164], ["Si", "16n", 0.2423, 0, 0.4179]], "relaxed_in": "r²SCAN", "starting_structure": "a calculated one from the Open Quantum Materials Database"}, "ground_state": {"method": "r²SCAN", "program": "our DFT code", "energy_above_hull_meV_per_atom": 51, "magnetic_order": "none"}, "notes_on_the_results": {"notes": ["Within 1.5 eV of the Fermi level the density of states, per eV and atom and averaged over about 0.1 eV, is highest (0.66) at −1.35 eV. Within 1.5 eV of the Fermi level it is lowest (0.17) at −0.75 eV."]}, "run_times": {"this_property": ["Our DFT code, r²SCAN single point with density of states, 2 runs (12 atoms, 7×7×7 k-mesh, 12×12×12 k-mesh for the density of states): 29 to 31 s each on 16 vCPUs (AMD EPYC).", "Of these, the runs added for the analysis of the shells (methods run: r²SCAN) used 7.7 vCPU-minutes.", "Of these, the runs added for the analysis of the Fermi level (methods run: r²SCAN) used 8.3 vCPU-minutes.", "A calculation may also rest on runs that weren't added for it."]}}